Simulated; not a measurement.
{"formula": "MgTi4GaN2", "space_group": "P-6m2", "property": "plasma frequency and Fermi velocity", "method": {"name": "r²SCAN", "program": "The DFT code and BoltzTraP2 26.3.1", "known_error": "In our tests on 28 metals, its plasma frequencies missed the measured ones by 13% in the median and were mostly too high, most of all in the magnets Fe and FeSn, at 1.7 and 2.6 times the measured."}, "notes": ["BoltzTraP2 interpolated the bands from 364 irreducible k-points. The sums over the Fermi surface are at 300 K, without spin–orbit coupling. The plasma frequency is Drude's, unscreened. All electrons are taken to have one mean free path λ, which isn't calculated. Correlations that make electrons heavier are left out."], "values": {"plasma_frequency_eV": 2.4, "rms_fermi_velocity_1e5_m_per_s": 2.4, "resistivity_times_mean_free_path_1e-16_ohm_m2": 22.8, "lowest_plasma_frequency_eV": 1.58, "highest_plasma_frequency_eV": 2.72, "resistivity_times_mean_free_path_along_best_axis_1e-16_ohm_m2": 19.1, "resistivity_times_mean_free_path_along_worst_axis_1e-16_ohm_m2": 37.0}, "structure": {"cell": {"a": 3.02, "c": 13.889}, "sites": [["Mg", "1a", 0, 0, 0], ["Ti", "2g", 0, 0, 0.3448], ["Ti", "2h", "1/3", "2/3", 0.1819], ["Ga", "1d", "1/3", "2/3", 0.5], ["N", "2i", "2/3", "1/3", 0.262]], "relaxed_in": "r²SCAN", "starting_structure": "a calculated one from the Open Quantum Materials Database"}, "ground_state": {"method": "r²SCAN", "program": "dft", "energy_above_hull_meV_per_atom": 60, "magnetic_order": "none"}, "notes_on_the_results": {"notes": ["The plasma frequency is 2.72 eV in the ab plane and 1.58 along c, with a root mean square of 2.40. On their own k-mesh, these sums have 0.53 states per eV and atom at the Fermi level.", "The resistivity times λ is 19.1 × 10⁻¹⁶ Ω m² in the ab plane and 37.0 along c, with a harmonic mean of 22.8."]}, "run_times": {"this_property": ["r²SCAN single point with band energies, 2 runs (8 atoms, 507 k-points): 15 s (bands at 81 k-points) and 16 s (bands at 156 k-points) on 4 vCPUs (AMD EPYC).", "r²SCAN single point with band energies, 3 runs (8 atoms, 507 k-points): from 8 s (bands at 364 k-points) to 11 s (bands at 320 k-points) on 16 vCPUs (AMD EPYC), summing to 29 s.", "BoltzTraP2, band interpolation and Boltzmann transport, 3 runs (8 atoms, 6 bands): from 4 s (81 irreducible k-points) to 5 s (364 irreducible k-points) on 4 vCPUs (AMD EPYC), summing to 14 s.", "Together these used 11 vCPU-minutes."]}}